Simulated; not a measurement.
{"formula": "CoGaAlS4", "space_group": "P4_122", "property": "refractive index and optical absorption", "method": {"name": "r²SCAN by independent particles, moved to HSE06's gap, without excitons, local fields, phonons or spin–orbit coupling", "program": "dft", "known_error": "We have no test on magnets, and in our tests on 54 other crystals with direct gaps over 1.2 eV, it missed the refractive index measured below the gap by 3% on average."}, "notes": ["HSE06 can open a false gap in a magnetic chalcogenide, pnictide or intermetallic compound of V, Cr, Fe, Co or Ni that is really a metal, or make a real gap far too wide: in one of our tests three times the measured one.", "The onsets share the error of HSE06's gap. In our tests on 44 magnetic insulators of 3d metals, HSE06 missed the measured gap, mostly an edge of absorption, by 0.7 eV on average, and was usually too wide.", "The remaining notes are on the crystal's structure and ground state.", "r²SCAN can choose the wrong magnetic order, or give one to a crystal that really has none."], "caution": "Some of these results are doubtful; see the notes after them.", "values": {"refractive_index_at_long_wavelengths": 2.59, "electronic_permittivity": 6.72, "refractive_index_at_589_nm": 2.85, "refractive_index_at_589_nm_by_polarisation": {"across c": 2.78, "along c": 2.99}, "birefringence_at_long_wavelengths": 0.062, "birefringence_at_589_nm": 0.202, "abbe_number": null, "onset_of_direct_absorption_at_1_per_μm_eV": 2.28, "onset_above_band_gap_eV": 0.01, "onset_of_direct_absorption_at_10_per_μm_eV": 2.41, "direct_absorption_at_589_nm_per_μm": 0, "efficiency_of_an_ideal_solar_cell_0.5_μm_thick_by_direct_absorption_percent": 16.6}, "structure": {"cell": {"a": 7.082, "c": 9.965}, "sites": [["Co", "4a", 0, 0.2443, 0], ["Ga", "4c", 0.2531, 0.2531, 0.375], ["Al", "4b", 0.5, 0.244, 0], ["S", "8d", 0.0138, 0.2531, 0.7565], ["S", "8d", 0.2529, 0.479, 0.9909]], "relaxed_in": "r²SCAN", "starting_structure": "a calculated one from the Open Quantum Materials Database"}, "ground_state": {"method": "r²SCAN", "program": "dft", "energy_above_hull_meV_per_atom": 45, "magnetic_order": "antiferromagnetic"}, "notes_on_the_results": {"notes": ["Every transition is moved up by 1.21 eV, which makes the least direct gap 2.28 eV, as in HSE06. That is also its band gap, to within 0.02 eV.", "The transition across r²SCAN's least direct gap is forbidden or nearly so: its Kane energy 2|p|²/m is under 0.01 eV. The first transition at that point whose mean Kane energy is 1 eV or more lies 0.48 eV higher.", "The polarisations' onsets lie close together: their spread, from where one reaches 1 per μm to where all do, is 0.02 eV.", "Up to 9 eV, the mean ε₂, smoothed by 0.1 eV, has a peak of 2.2 at 2.5 eV.", "The mean index doesn't rise from 656 nm to 486, where it is 2.77 and 2.72, so it has no Abbe number.", "Sunlight (AM1.5G) offers 9.4 mA/cm² above the band gap of 2.27 eV, of which a film 500 nm thick on a mirror, with no reflection at its front, absorbs 9.1. With only the radiative loss of a perfect absorber with that gap, a film's efficiency would be 16.6%. That is as uncertain as the absorption near the edge.", "The shift exceeds the gap that it corrects, so the strength of the absorption near the edge is uncertain. Where that absorption is strong, the index is uncertain too, even at long wavelengths. In a magnet one shift for all transitions is crude, and those within an ion's own shell, which colour many such crystals, are missing.", "The remaining notes are on the crystal's structure and ground state.", "Without a U, the gap in r²SCAN of a compound with moments on an open d shell can be several times too narrow."]}, "run_times": {"this_property": ["HSE06 single point with band energies, 2 runs (56 atoms, 4 k-points, bands at 6 k-points, spin-polarised): 92 to 98 s each on 32 vCPUs (AMD EPYC).", "PBEsol+U single point, 2 runs (56 atoms, 2 k-points, spin-polarised): 17 to 23 s each on 4 vCPUs (AMD EPYC).", "PBEsol+U search for the lowest filling of the orbitals (56 atoms, 2 k-points, spin-polarised, light settings): 14 min on 4 vCPUs (AMD EPYC).", "r²SCAN single point with independent-particle optics (56 atoms, 36 k-points, 465 bands, k·p interpolation between the k-points, spin-polarised): 3.5 min on 16 vCPUs (AMD EPYC).", "r²SCAN single point with independent-particle optics (56 atoms, 36 k-points, 1 k-point for the optics, 115 empty bands, spin-polarised): 4.3 min on 16 vCPUs (AMD EPYC).", "Together these used 4.7 vCPU-hours."]}}